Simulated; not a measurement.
{"formula": "C12H14Br2SiZr", "space_group": "C2/c", "property": "relaxed structure and formation energy", "method": {"name": "r²SCAN+rVV10", "program": "dft", "known_error": "On molecular and organic crystals with hydrogen in our tests, none with a Hubbard U, it put 14 formation energies 0.1 eV per atom below their measured enthalpies, and made volumes 5% too small, on average. Its competing phases and elements may have used any of our builds. Put on one zero, their energies agreed within 0.13 meV per atom in nine of ten, but about one magnetic run in fifty ended in another state."}, "notes": ["The hull is built from a list of measured and predicted phases of these elements, in the same method. Most of those were relaxed by a learned potential and then loosely by DFT, which in a few left the potential's cell as it was.", "In our tests the cohesive energies of 22 transition metals missed by 0.4 eV per atom on average, and a compound carries its elements' errors in proportion.", "The formation energy leaves out zero-point energy, which matters with so much hydrogen.", "The cohesive energy is relative to free atoms, and not to free molecules.", "An organic compound can lie far above the hull and still keep, since its bonds change only over high barriers.", "The groups are judged by their atoms' distances, and leave out bonds to metals.", "A label such as C1 counts that element's sites, in the structure's order.", "Our list of phases has no other structure of this formula, so none was compared.", "In a crystal of molecules, the gap in r²SCAN+rVV10 was typically 35 to 45% narrower than by G₀W₀ in our tests."], "values": {"formation_energy_eV_per_atom": -0.238, "energy_above_hull_meV_per_atom": 107, "cohesive_energy_eV_per_atom": 4.87, "band_gap_eV": 2.78, "gap_is_direct": true, "least_direct_gap_eV": 2.78, "density_g_per_cm3": 2.11, "volume_Å3_per_atom": 11.48, "magnetic_order": "none", "covalent_groups_of_non_metals_per_formula_unit": {"C12H14Si": 1}, "dimensions_of_bonding": 0, "is_polar": false, "nearest_neighbours_Å": {"C–H": 1.08, "C–C": 1.4, "Si–C": 1.85, "Zr–C": 2.48, "Zr–Br": 2.61}, "neighbours": {"Zr": "10 C at 2.48 to 2.57 Å and 2 Br at 2.61 Å", "Si": "4 C (2 at 1.85 and 2 at 1.88 Å) [SiC₄ tetrahedron, angles 93 to 117°]", "C1": "2 C at 1.43 Å (106° apart), 1 Si at 1.88 Å and 1 Zr at 2.48 Å", "C2, C3, C4 and C5": "1 H at 1.08 Å, 2 C at 1.40 to 1.43 Å (C–C–C 108 to 109°) and 1 Zr at 2.48 to 2.57 Å", "C6": "3 H at 1.09 Å and 1 Si at 1.85 Å", "H1, H2, H3, H4, H5, H6 and H7": "1 C at 1.08 to 1.09 Å", "Br": "1 Zr at 2.61 Å"}, "shortest_distances_of_other_pairs_Å": {"Zr–Si": 3.36}, "lowest_mixture_of_other_formulas": [{"formula": "CH4", "space_group": "I-43m", "share_of_atoms": 0.583, "formation_energy_eV_per_atom": -0.258, "structure_is_from": "the Materials Project"}, {"formula": "C", "share_of_atoms": 0.242}, {"formula": "Zr6CBr14", "space_group": "Cmce", "share_of_atoms": 0.087, "formation_energy_eV_per_atom": -1.628, "structure_is_by_analogy": true}, {"formula": "SiC", "space_group": "P6_3mc", "share_of_atoms": 0.067, "formation_energy_eV_per_atom": -0.324, "structure_is_from": "the Materials Project"}, {"formula": "Zr2CBr2", "space_group": "R-3m", "share_of_atoms": 0.021, "formation_energy_eV_per_atom": -1.463, "structure_is_from": "Alexandria"}], "energy_above_that_mixture_meV_per_atom": 107}, "structure": {"cell": {"a": 13.484, "b": 10.039, "c": 10.999, "beta": 112.32}, "sites": [["Zr", "4e", 0, 0.1797, 0.25], ["Si", "4e", 0, 0.5142, 0.25], ["C", "8f", 0.0091, 0.3863, 0.1305], ["C", "8f", 0.0375, 0.1948, 0.4965], ["C", "8f", 0.0745, 0.1956, 0.0684], ["C", "8f", 0.0783, 0.3103, 0.4568], ["C", "8f", 0.1034, 0.3113, 0.1481], ["C", "8f", 0.1264, 0.3891, 0.8178], ["H", "8f", 0.0841, 0.1194, 0.5642], ["H", "8f", 0.1289, 0.1211, 0.0592], ["H", "8f", 0.1253, 0.3189, 0.8931], ["H", "8f", 0.1395, 0.3333, 0.7399], ["H", "8f", 0.1621, 0.3373, 0.4891], ["H", "8f", 0.1842, 0.3387, 0.211], ["H", "8f", 0.1946, 0.4559, 0.8624], ["Br", "8f", 0.1584, 0.0107, 0.3387]], "relaxed_in": "r²SCAN+rVV10", "before_relaxation": {"source": "a measured one from the Crystallography Open Database", "space_group": "C2/c", "cell": {"a": 13.616, "b": 10.099, "c": 10.977, "beta": 112.25}, "sites": [["Zr", "4e", 0, 0.1835, 0.25], ["Si", "4e", 0, 0.5162, 0.25], ["C", "8f", 0.0077, 0.3884, 0.1295], ["C", "8f", 0.04, 0.1983, 0.4967], ["C", "8f", 0.0707, 0.1986, 0.0658], ["C", "8f", 0.0792, 0.313, 0.4557], ["C", "8f", 0.1003, 0.3139, 0.1454], ["C", "8f", 0.1245, 0.3865, 0.8168], ["H", "8f", 0.0807, 0.1342, 0.5547], ["H", "8f", 0.1166, 0.1346, 0.0567], ["H", "8f", 0.1191, 0.3225, 0.8787], ["H", "8f", 0.1359, 0.3417, 0.7462], ["H", "8f", 0.1504, 0.3353, 0.4807], ["H", "8f", 0.1693, 0.337, 0.1993], ["H", "8f", 0.183, 0.4449, 0.8603], ["Br", "8f", 0.1558, 0.0152, 0.3357]]}}, "measured": ["Measured at 120 K: a = 13.616 Å, b = 10.099 Å, c = 10.977 Å and β = 112.25° (Erben et al., Acta Crystallographica E, 2009; COD 2220470). The relaxed volume is 1.4% smaller. In the measured cell, the relaxed fractional coordinates put every atom but H within 0.06 Å of its measured place, and every H within 0.21 Å. A measured place of H is often rough, above all where it was found with X-rays, which hardly see H and put it too near the atom that it is bonded to."], "notes_on_the_results": {"notes": ["DFT reaches this structure both by itself and after a learned potential has taken the relaxation's first steps. No distortion of lower symmetry was looked for, except any that an order of spins or orbitals brings, so the crystal may be unstable against one.", "Through its 10 C and 2 Br, Zr shares an edge with 1 Si. Through its 4 C, Si shares an edge with 1 Zr.", "The strongest bonds, judged by their lengths, form separate ZrSiC₁₂H₁₄Br₂ groups, and the shortest contact between those is H–H at 2.33 Å. Between atoms other than H it is C–C at 3.60 Å.", "The formation energy is relative to ω-Zr (lower in r²SCAN+rVV10 than its usual form), diamond Si, graphite, H₂ molecules and solid Br₂.", "No moments survive from a start with parallel spins.", "The band gap is direct, at the zone-boundary point k = (1, 0, 0). The valence bands are as high at Γ, to within 0.01 eV. Here k is in the reciprocal axes of the conventional cell."]}, "run_times": {"relaxation_and_ground_state": ["The learned potential PET-MAD, first guess at the structure, which DFT may not use (60 atoms): 23 s on 4 vCPUs (Intel Xeon).", "r²SCAN+rVV10 single point, 2 runs (60 atoms, spin-polarised): 19 s (18 k-points) and 20 s (16 k-points) on 16 vCPUs (Intel Xeon).", "r²SCAN+rVV10 relaxation, 4 runs (60 atoms): from 10 s (12 k-points, 8 steps) to 31 s (16 k-points, 10 steps) on 16 vCPUs, summing to 88 s.", "r²SCAN+rVV10 single point with band energies, 2 runs (60 atoms, 18 k-points): 7 s (bands at 10 k-points) and 13 s (bands at 51 k-points) on 16 vCPUs (AMD EPYC).", "Together these used 41 vCPU-minutes."]}}